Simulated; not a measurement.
{"formula": "KNa2CeI6", "space_group": "R3", "property": "refractive index and optical absorption", "method": {"name": "r²SCAN+U by independent particles, moved to HSE06's gap, without excitons, local fields, phonons or spin–orbit coupling", "program": "dft", "known_error": "We have no test on magnets, and in our tests on 54 other crystals with direct gaps over 1.2 eV, it missed the refractive index measured below the gap by 3% on average."}, "notes": ["Spin–orbit coupling, which is left out, splits a partly filled f shell, and may change the gap and this spectrum markedly.", "The onsets share the error of HSE06's gap. We have no test on such magnets, and in our tests on 44 magnetic insulators of 3d metals HSE06 missed the measured gap by 0.7 eV on average.", "Coordinates of k are in the reciprocal axes of the conventional cell.", "The remaining notes are on the crystal's structure and ground state.", "In our tests on UO₂, CeO₂ and CeF₃, the gap in r²SCAN+U was about 1 to 3 eV too narrow (against the measured gaps in Chen and Kaltsoyannis, J. Phys. Chem. C 126, 11426, 2022; Lukens et al., Chemical Science, 2023; and Itoh et al., Journal of Luminescence, 2009).", "r²SCAN+U can choose the wrong magnetic order, or give one to a crystal that really has none."], "caution": "Some of these results are doubtful; see the notes after them.", "structure": {"cell": {"a": 8.172, "c": 22.46}, "sites": [["K", "3a", 0, 0, 0], ["Na", "3a", 0, 0, 0.1906], ["Na", "3a", 0, 0, 0.7009], ["Ce", "3a", 0, 0, 0.5125], ["I", "9b", 0.0026, 0.3428, 0.7727], ["I", "9b", 0.0559, 0.7069, 0.2684]], "relaxed_in": "r²SCAN+U (U = 1 eV on Ce)", "starting_structure": "a calculated one from the Alexandria database"}, "values": {"refractive_index_at_long_wavelengths": 1.74, "electronic_permittivity": 3.02, "refractive_index_at_589_nm": 1.77, "birefringence_at_long_wavelengths": 0.001, "birefringence_at_589_nm": 0.002, "abbe_number": 34, "onset_of_direct_absorption_at_1_per_μm_eV": 4.91, "onset_above_band_gap_eV": 0.6, "onset_of_direct_absorption_at_10_per_μm_eV": 5.82, "direct_absorption_at_589_nm_per_μm": 0, "efficiency_of_an_ideal_solar_cell_0.5_μm_thick_by_direct_absorption_percent": 0.0}, "ground_state": {"method": "r²SCAN+U", "program": "dft", "energy_above_hull_meV_per_atom": 21, "magnetic_order": "ferromagnetic", "kind_of_order_is_decided_in_this_method": false}, "notes_on_the_results": {"notes": ["Every transition is moved up by 2.21 eV, which makes the least direct gap 4.33 eV, as in HSE06. The band gap in HSE06 is 4.30 eV, and without a phonon or the flip of a spin nothing is absorbed between the two.", "The transition across r²SCAN+U's least direct gap, at the zone-boundary point k = (0, 0, 1.5), is forbidden or nearly so: its Kane energy 2|p|²/m is under 0.01 eV. The first transition at that point whose mean Kane energy is 1 eV or more lies 2.15 eV higher.", "Direct absorption that is under 1 per μm, but can still matter in a thick piece, begins at the least direct gap of 4.33 eV.", "Up to 11 eV, the mean ε₂, smoothed by 0.1 eV, has peaks of 0.28 at 5.1 eV, 0.72 at 5.9 eV, 3.9 at 6.8 eV and 5.0 at 9.2 eV.", "The shift exceeds the gap that it corrects, so the strength of the absorption near the edge is uncertain. Where that absorption is strong, the index is uncertain too, even at long wavelengths. In a magnet one shift for all transitions is crude, and those within an ion's own shell, which colour many such crystals, are missing. If p, d or f levels of I form a band edge, spin–orbit coupling mixes them, which can brighten a weak or forbidden transition, though not one that parity forbids. r²SCAN+U misplaces the f levels of Ce, so the transitions from or to them are unreliable.", "The remaining notes are on the crystal's structure and ground state.", "The magnetic order is undecided, since the lowest states are too close to rank with confidence. The spins lie 8.2 Å or more apart and hardly couple, so they would be paramagnetic at all but the lowest temperatures."]}, "run_times": {"this_property": ["HSE06 single point with band energies (10 atoms, 16 k-points, bands at 2 k-points, spin-polarised): 5.1 min on 16 vCPUs (Intel Xeon).", "r²SCAN+U single point with independent-particle optics, 2 runs (10 atoms, 98 k-points, spin-polarised): 1.9 min (1 k-point for the optics, 35 empty bands) and 3.3 min (84 empty bands, k·p interpolation between the k-points) on 16 vCPUs.", "Together these used 2.7 vCPU-hours."]}}